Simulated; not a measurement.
{"formula": "NaLiGe2Br6", "space_group": "C2/c", "property": "spin–orbit splittings at the band edges", "method": {"name": "r²SCAN with spin–orbit coupling", "program": "dft", "known_error": "In our tests on 11 semiconductors with no atom heavier than tellurium, r²SCAN's split-off energies were typically 5% under the measured ones (in Carrier and Wei, arXiv:cond-mat/0403409), while its gaps are usually too narrow, and its spin splittings have had only one test against measurement (Sakano et al., arXiv:1205.3005)."}, "notes": ["The bands, and so the gap, were made self-consistent with spin–orbit coupling, with no atom moved.", "The crystal has an inversion, which with time reversal keeps every level twofold, so no band's spins are split.", "Coordinates of k are in the reciprocal axes of the conventional cell.", "The remaining notes are on the crystal's structure and ground state.", "The gap of a halide in r²SCAN+rVV10 is typically 25 to 35% too narrow, by our tests."], "values": {"r²SCAN_gap_without_the_coupling_eV": 3.42, "r²SCAN_gap_with_the_coupling_eV": 3.39, "valence_top_at": "near k = (0, 0.75, 0.12)", "conduction_bottom_at": "near k = (0.62, 0, −0.12)", "valence_spin_splitting_meV": 0, "valence_spin_splitting_coefficient_α_eV_Å": 0, "conduction_spin_splitting_meV": 0, "conduction_spin_splitting_coefficient_α_eV_Å": 0}, "structure": {"cell": {"a": 13.205, "b": 12.305, "c": 7.403, "beta": 103.67}, "sites": [["Na", "4e", 0, 0.0861, 0.25], ["Li", "4e", 0, 0.7323, 0.25], ["Ge", "8f", 0.2443, 0.4188, 0.9496], ["Br", "8f", 0.1226, 0.2344, 0.0864], ["Br", "8f", 0.1334, 0.0732, 0.6277], ["Br", "8f", 0.126, 0.3975, 0.6279]], "relaxed_in": "r²SCAN+rVV10", "starting_structure": "a calculated one from the Alexandria database"}, "ground_state": {"method": "r²SCAN+rVV10", "program": "dft", "energy_above_hull_meV_per_atom": 30, "magnetic_order": "none"}, "notes_on_the_results": {"notes": ["Without the coupling, neither edge is a threefold level that lies clear of the other bands, so no split-off energy is given."]}, "run_times": {"this_property": ["r²SCAN single point (20 atoms, 18 k-points): 11 s on 4 vCPUs (Intel Xeon).", "r²SCAN single point (20 atoms, 75 k-points): 23 s on 16 vCPUs (Intel Xeon).", "r²SCAN single point with band energies, 5 runs (20 atoms, 18 k-points): from 7 s (bands at 57 k-points) to 27 s (bands at 68 k-points) on 16 vCPUs, summing to 61 s.", "r²SCAN+SOC single point with band energies (20 atoms, 18 k-points, with a search for the band edges over many further k-points): 26 s on 16 vCPUs (Intel Xeon).", "Together these used 30 vCPU-minutes."]}}